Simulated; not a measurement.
{"formula": "LuTa7O19", "space_group": "P-6c2", "property": "vacancy", "of": {"defect": "Lu vacancy", "charge": 0}, "method": {"name": "r²SCAN supercell, relaxed in a fixed cell", "program": "dft", "known_error": "In 25 pure metals the vacancy's energy was 0.3 eV from the measured one on average and up to 1.1 eV off, and five vacancies other than O's in compounds with a gap were 0.2 to 1.1 eV too low; no alloy or metallic compound was checked, and of magnetic compounds only two oxides, whose O vacancies were 0.3 and 0.9 eV too high."}, "notes": ["Only the neutral defect was calculated, though in a crystal with a gap a charged one may cost less.", "The values leave out spin–orbit coupling.", "The remaining notes are on the crystal's structure and ground state.", "In a wide-gap oxide of Ti, V, Nb, Ta, Mo or W, the gap in r²SCAN is typically 0 to 15% below the measured edge of absorption, by our tests.", "With spin–orbit coupling a gap in r²SCAN is usually too narrow, so it needn't be nearer the real one than the gap without."], "caution": "The crystal's structure or ground state is in some doubt; see the notes after the results.", "values": {"formation_energy_with_its_atom_put_in_its_element_eV": null, "element_as": null, "change_of_net_moment_muB": null}, "structure": {"cell": {"a": 6.202, "c": 19.881}, "sites": [["Lu", "2a", 0, 0, 0], ["Ta", "2c", "1/3", "2/3", 0], ["Ta", "12l", 0.0268, 0.333, 0.1556], ["O", "4g", 0, 0, 0.1314], ["O", "4h", "1/3", "2/3", 0.1654], ["O", "6k", 0.0457, 0.2909, 0.25], ["O", "12l", 0.0963, 0.3742, 0.0554], ["O", "12l", 0.4206, 0.0869, 0.6531]], "relaxed_in": "r²SCAN", "starting_structure": "a calculated one from the Materials Project"}, "ground_state": {"method": "r²SCAN", "program": "dft", "energy_above_hull_meV_per_atom": 5, "magnetic_order": "none"}, "notes_on_the_results": {"notes": ["Its energy isn't settled. Of the 120 atoms over 5.1 Å away, it moves 1 by more than the 0.5 Å that is allowed. The largest such move is O's 0.60 Å, so the supercell may be too small for it, or the crystal unstable. In a supercell of 162 atoms that repeats every 10.7 Å, the calculation gave 12.93 eV for the vacancy, against hcp Lu (space group P6_3/mmc, ferromagnetic in r²SCAN, unlike the real metal; the moments lower that metal by about 25 meV per Lu atom). The cell's net moment changed by 1.00 μB. A lone vacancy's energy in this crystal may be very different, so nothing here counts as a value. A learned potential (PET-OMat) gave DFT its first guess. Six further starting structures for DFT had a new bond between two of the vacancy's anions, or one anion moved into the empty site. One of the second kind gave the lowest form.", "The remaining notes are on the crystal's structure and ground state.", "The ground state's band edges weren't searched for again with spin–orbit coupling, so its gap with that may be too wide."]}, "run_times": {"this_property": ["Choice of a supercell: 1 s on 16 vCPUs (AMD EPYC).", "The learned potential PET-OMat, relaxations of a supercell with a vacancy (161 atoms, 1 defect position): 3.4 min on 16 vCPUs (AMD EPYC).", "r²SCAN relaxation in a fixed cell, 15 runs (4 k-points): from 1.9 min (161 atoms, 9 steps) to 12 min (161 atoms, spin-polarised, 18 steps) on 16 vCPUs (Intel Xeon), summing to 69 min.", "r²SCAN single point, 19 runs: from 26 s (54 atoms, 54 k-points) to 6.8 min (161 atoms, 18 k-points, spin-polarised) on 16 vCPUs, summing to 38 min.", "r²SCAN single point (54 atoms, 12 k-points): 33 s on 4 vCPUs (Intel Xeon).", "Together these used 29 vCPU-hours.", "Its runs, timed or not, include those on the perfect crystal, but not any shared ones behind its element's energy."]}}